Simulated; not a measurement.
{"formula": "BaNi", "space_group": "P6_3/mmc", "property": "magnetic ground state among collinear orders", "method": {"name": "r²SCAN+rVV10", "program": "dft", "known_error": "On metals of V to Ni other than oxides and halides in our tests, it told rightly whether a magnet has a net moment or is an antiferromagnet in 82 of 96, made strong magnets' net moments 14% too large on average, and gave moments to 13 of 22 that have no magnetic order. Its competing phases and elements may have used any of our builds. Put on one zero, their energies agreed within 0.13 meV per atom in nine of ten, but about one magnetic run in fifty ended in another state."}, "notes": ["The moments are spins alone, and a site's is that within a sphere whose radius is about 0.4 of its atom's shortest bond.", "A label such as Ni1 counts that element's sites, in the structure's order.", "Plain r²SCAN's moments in the antiferromagnetic metals that we tested were about right where the measured ones are large, but 1 to 2 μB too high where those are about 2 μB or less. Plain r²SCAN also gives moments, small or large, to many metals that have no magnetic order."], "caution": "Some of these results are doubtful; see the notes after them.", "structure": {"cell": {"a": 4.182, "c": 16.855}, "sites": [["Ba", "4f", "1/3", "2/3", 0.6276], ["Ni", "2b", 0, 0, 0.25], ["Ni", "2c", "1/3", "2/3", 0.25]], "relaxed_in": "r²SCAN+rVV10", "starting_structure": "a calculated one from the Open Quantum Materials Database"}, "values": {"magnetic_order": "antiferromagnetic", "kind_of_order_is_decided_in_this_method": false, "net_moment_μB_per_formula_unit": 0.0, "site_moments_μB": {"Ni1": [0.34, -0.34], "Ni2": [0.34, -0.34]}, "list_of_orders": [{"order": "parallel spins on Ni1 and Ni2", "energy_meV_per_magnetic_atom": 0}, {"order": "the ground state's order (spins opposed in all of the Ni1–Ni1 pairs at 8.38 Å)", "energy_meV_per_magnetic_atom": 1.0}, {"order": "spins opposed in half of the Ni1–Ni1 pairs at 8.38 Å", "energy_meV_per_magnetic_atom": 2.4}, {"order": "no moments", "energy_meV_per_magnetic_atom": 10.9}]}, "ground_state": {"method": "r²SCAN+rVV10", "program": "dft", "energy_above_hull_meV_per_atom": 39}, "notes_on_the_results": {"notes": ["By their coarse meshes of k-points, the list's energies can be several meV off.", "The magnetic order is undecided, since the lowest states are too close to rank with confidence. The values are for one of them. Spins are parallel out to 8.36 Å, and opposed in all of the Ni1–Ni1 pairs at 8.43 Å and in none of the Ni1–Ni2 pairs at 8.70 Å. The spins form alternating (001) layers, 8.4 Å apart. DFT often gives a metal weak moments that the real one lacks, so this one's may not be real.", "This is the lowest state found from 15 collinear starts. The list's distances and energies, per Ni, are from rougher runs with fewer k-points, on the structure relaxed from parallel spins. With the two compared states relaxed and with the full k-points, this state lies 1.0 meV per Ni below parallel spins."]}}